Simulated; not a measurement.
{"formula": "Sc2Cu5Al5", "space_group": "Pmmm", "property": "orbital make-up of the electronic states", "method": {"name": "r²SCAN, with Löwdin's projections of the states", "program": "our DFT code", "known_error": "In our tests on 61 crystals, our DFT code and VASP agreed within 0.05 eV on a centre and 1 point on a share nine times in ten, but another choice of orbitals often changes a share by 10 to 60% of itself, and typically moves a centre by 0.1 eV, or by 0.3 for an early metal's d and 0.7 for a metal's p."}, "notes": ["Our DFT code projects the states on free atoms' orbitals, made orthogonal by Löwdin's method, and our own script averages over energy, so counts and shares are approximate.", "A shell's centre is the mean energy of the middle 80% of its filled states, over all its element's atoms, and its marks are the means around their 10% and 90% points. Its count includes its share of the bonds, so a formally empty shell has one too.", "Energies are from the Fermi level, and states are counted down to −12 eV, or −17 for Sc 3d and Al 3p. A shell may have gaps between its marks, so its centre is a mean and needn't be a level. Weight in a distant band can pull a mark far out, and the centre too.", "Densities of states are of both spins, and are converged to about 5%, except beside narrow peaks and in dips. Those at the Fermi level are averaged over about 0.1 eV, so beside a steep edge they take in its tail.", "The rest of the states lies in shells that aren't named, such as most elements' outer s, or in no orbital, as between the atoms. Most metals' empty p shells aren't projected on, so their neighbours' counts and shares take in part of that weight.", "The d shell of Sc is wide enough to take in part of the neighbours' states, so its weight in the filled states and at the Fermi level can be too high."], "structure": {"cell": {"a": 4.03, "b": 5.162, "c": 8.738}, "sites": [["Sc", "1a", 0, 0, 0], ["Sc", "1g", 0, 0.5, 0.5], ["Cu", "1d", 0.5, 0, 0.5], ["Cu", "2q", 0, 0, 0.3369], ["Cu", "2r", 0, 0.5, 0.1679], ["Al", "1f", 0.5, 0.5, 0], ["Al", "4v", 0.5, 0.2501, 0.2625]], "relaxed_in": "r²SCAN", "starting_structure": "a calculated one from the Alexandria database"}, "values": {"filled_shells": {"Sc 3d": {"electrons_per_atom": 1.8, "centre_eV": -1.84, "lower_mark_eV": -5.3, "upper_mark_eV": -0.3}, "Cu 3d": {"electrons_per_atom": 9.7, "centre_eV": -3.79, "lower_mark_eV": -4.7, "upper_mark_eV": -2.7}, "Al 3p": {"electrons_per_atom": 2.7, "centre_eV": -3.61, "lower_mark_eV": -7.6, "upper_mark_eV": -0.8}}, "states_at_the_fermi_level_per_eV_per_atom": 0.31, "mean_states_per_eV_per_atom_in_ranges_from_the_fermi_level": {"−1.5 to 0 eV": 0.42, "−0.3 to 0 eV": 0.32, "0 to 0.3 eV": 0.28, "0 to 1.5 eV": 0.36}, "shares_at_the_fermi_level_percent": {"Sc 3d": 39, "Al 3p": 34, "Cu 3d": 10, "the rest": 17}, "states_at_the_fermi_level_per_eV_per_atom_of_its_element": {"Sc 3d": 0.72, "Cu 3d": 0.077, "Al 3p": 0.26}}, "ground_state": {"method": "r²SCAN", "program": "our DFT code", "energy_above_hull_meV_per_atom": 24, "magnetic_order": "none"}, "notes_on_the_results": {"notes": ["Within 1.5 eV of the Fermi level the density of states, per eV and atom and averaged over about 0.1 eV, is highest (0.66) at the upper end of that range. Within 1.5 eV of the Fermi level it is lowest (0.23) at +0.35 eV."]}, "run_times": {"this_property": ["Our DFT code, r²SCAN single point with density of states (12 atoms, 252 k-points, 1,664-point k-mesh for the density of states): 25 s on 16 vCPUs (AMD EPYC)."]}}